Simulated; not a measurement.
{"material": "amorphous Ge₄₀S₃₄Se₂₆", "nominal_atomic_percent": {"Ge": 40.0, "S": 34.0, "Se": 26.0}, "how_its_cells_were_made": "A learned potential (a NEP) cooled 6 melts of about 100 atoms (starting temperature 1200 K) at 0.7 K/ps, under 0.3 GPa, and another, PET-MAD, annealed them. VASP, in r²SCAN+rVV10 without spin, then relaxed each glass's atoms and volume at 0 K. The melts were cooled under a load, which was chosen to bring six trial glasses near their measured densities. So fast a quench leaves more disorder than a real glass has, and the composition may really crystallise or unmix.", "cell": "Number 3 of 6. One cell's values scatter about the glass's.", "atoms_in_the_cell": {"Ge": 40, "S": 34, "Se": 26}, "structure": {"method": "A learned potential's quench, last relaxed in r²SCAN+rVV10 by our DFT code.", "cubic_cell_side_angstrom": 13.905, "positions_angstrom": {"Ge": [[5.93, 4.93, 2.39], [13.36, 12.84, 2.49], [2.47, 10.58, 0.65], [7.08, 9.71, 7.92], [1.92, 6.74, 11.24], [11.46, 8.28, 4.13], [6.16, 0.3, 11.43], [10.65, 1.33, 2.88], [11.85, 2.89, 5.93], [13.33, 4.27, 9.01], [9.13, 11.6, 9.92], [9.0, 6.88, 2.15], [6.87, 11.95, 10.79], [5.43, 12.99, 3.69], [9.28, 4.46, 10.24], [0.22, 0.02, 10.58], [3.98, 4.26, 5.32], [3.8, 5.16, 8.84], [6.21, 1.95, 4.04], [9.3, 1.0, 10.54], [0.05, 11.81, 7.8], [0.22, 3.0, 4.66], [11.08, 9.43, 7.29], [11.03, 9.58, 0.95], [5.54, 11.85, 13.9], [2.83, 1.19, 8.79], [2.51, 11.4, 3.52], [0.99, 4.48, 10.95], [9.55, 12.29, 2.55], [1.89, 10.67, 10.14], [0.02, 8.57, 12.81], [6.05, 1.59, 9.32], [13.43, 5.96, 6.08], [6.23, 4.15, 9.27], [0.1, 1.45, 2.7], [7.26, 5.85, 13.08], [6.88, 6.8, 5.99], [13.6, 1.63, 8.62], [0.68, 2.48, 13.19], [8.88, 8.0, 10.57]], "S": [[12.44, 9.61, 2.67], [0.9, 5.57, 7.77], [8.11, 0.88, 12.38], [1.71, 10.39, 7.79], [8.29, 4.36, 8.27], [10.36, 6.33, 10.74], [12.05, 11.56, 6.76], [13.52, 11.71, 10.08], [7.34, 4.17, 11.47], [8.92, 8.98, 1.54], [1.85, 7.43, 13.41], [9.01, 5.35, 0.47], [10.83, 6.28, 3.24], [0.24, 5.17, 4.11], [2.38, 2.86, 11.77], [7.14, 0.07, 4.79], [6.93, 6.8, 3.24], [9.83, 9.18, 5.26], [4.08, 11.87, 5.05], [7.99, 7.74, 8.53], [3.85, 4.8, 3.16], [7.36, 11.18, 12.83], [10.67, 13.15, 10.35], [4.82, 0.43, 7.88], [2.66, 9.37, 2.51], [12.18, 2.46, 1.74], [8.08, 0.83, 8.69], [7.26, 3.14, 2.43], [11.5, 13.41, 3.89], [10.15, 9.81, 10.88], [4.14, 10.25, 13.16], [2.64, 12.61, 1.6], [5.97, 3.36, 5.78], [9.04, 0.53, 1.65]], "Se": [[1.01, 0.09, 7.17], [5.49, 10.52, 9.47], [11.76, 7.83, 13.43], [4.01, 7.18, 10.21], [2.33, 2.68, 5.91], [9.87, 2.76, 4.6], [7.15, 8.0, 12.2], [13.32, 4.44, 12.79], [4.33, 1.04, 2.97], [10.79, 2.82, 10.97], [1.79, 2.48, 1.33], [6.37, 11.43, 2.18], [0.5, 11.82, 4.53], [11.46, 1.24, 7.57], [4.82, 0.15, 13.38], [8.89, 11.23, 7.57], [4.25, 6.29, 6.56], [10.7, 11.78, 0.34], [0.1, 8.18, 10.47], [6.1, 9.15, 5.88], [13.31, 8.27, 5.67], [11.31, 5.15, 6.69], [2.55, 13.33, 10.57], [13.31, 0.48, 12.77], [0.35, 10.81, 13.49], [5.19, 5.49, 0.2]]}}, "density": {"method": "The volume that VASP's r²SCAN+rVV10 gave after the learned potential's quench.", "known_error": "It was about 4% under the measured density in 32 chalcogenide glasses and films.", "g_per_cm3": 3.74}, "thermal_conductivity": {"method": "Calculated by the harmonic theory of Allen and Feldman, in r²SCAN+rVV10 without spin, by our plane-wave PAW DFT code. That relaxed the cell's atoms again at its volume, to 0.003 eV/Å, and found its force constants by perturbation theory, at 300 eV and Γ. They were interpolated to 4×4×4 wavevectors, with the long-ranged forces of the Born charges. A mode's diffusivity sums its couplings to the others by the heat flux, and we gave that sum's delta function a Gaussian's standard deviation of 0.52 meV, which is four spacings of the lower half of the modes. The modes have Bose–Einstein statistics, and the structure is frozen at every temperature. Anharmonicity, the long free paths of sound waves, any electrons' heat and a film's interfaces are left out.", "known_error": "It usually reads low, and it failed its check on changes. For about 35 chalcogenide glasses and films at room temperature, it gave a median of about 0.75 of the measured value, and 0.6 to 1.15 for eight in ten. Most bulk selenides read about 0.7, as did Ge₂Sb₂Te₅, the best-measured film, while one laboratory's films and two Te-rich glasses mostly read high. It followed the changes among bulk Ge–Ga–Se glasses, but among like tellurides it did worse than assuming none. Other temperatures are unchecked, and many such glasses soften or crystallise below 600 K.", "at_300_k_w_per_m_k": 0.192, "along_x_y_and_z_at_300_k_w_per_m_k": [0.159, 0.219, 0.198], "by_temperature_w_per_m_k": {"100 K": 0.163, "150 K": 0.178, "200 K": 0.185, "250 K": 0.189, "300 K": 0.192, "400 K": 0.194, "500 K": 0.196, "600 K": 0.196}}, "dielectric_response": {"method": "Perturbation theory in r²SCAN+rVV10 by our DFT code, on one shifted k-point, with the ions' part from the harmonic modes at Γ. One soft mode can dominate that part in a cell.", "known_error": "These weren't checked against measurements, and defect levels in a quenched cell's gap can inflate them. In 99 chalcogenide cells the electronic constant was a median 6% above that of a method in VASP, and the static one 9%.", "electronic_dielectric_constant": 6.61, "static_dielectric_constant": 10.9, "mean_born_charges_e": {"Ge": 2.25, "S": -1.61, "Se": -1.36}}, "run_times": ["r²SCAN+rVV10 relaxation, perturbation theory with a field and Allen–Feldman sums in our DFT code (100 atoms): 704 s on 16 vCPUs (AMD EPYC)."]}